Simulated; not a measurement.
{"conductor": "W (bcc)", "boundary": "Σ5 (210)[001] symmetric tilt boundary", "disorientation_deg": 36.9, "guest": "B", "series": ["The resistance that guests add to the Σ5 (210)[001] symmetric tilt boundary of W (bcc)", "The resistance that B adds to conductors' grain boundaries"], "method": "Landauer transmission at zero bias between two semi-infinite perfect crystals, from plane-wave PAW DFT in our DFT code, in r²SCAN, PBEsol, LAK (the meta-GGA of Lebeda, Aschebrock and Kümmel) and PBEsol+SOC (with spin–orbit coupling), all on one structure. The junction's potential comes from a slab of 277 atoms, with about 15 Å or more of each crystal, k-points that span 38 Å or more, a Gaussian smearing of 0.1 eV and no search for lower electronic states. Each crystal's potential comes from a bulk run of its own. The plane waves fade out smoothly around 330 eV in r²SCAN, 330 eV in PBEsol, 570 eV in LAK and 330 eV in PBEsol+SOC. The conductance per area, G, is averaged over the electrons' energies at 300 K, with the atoms at rest, and is summed over 434 inequivalent k-points in r²SCAN, which the program refined. With G₁ and G₂ the perfect crystals' ballistic conductances, the specific resistance is 1/G − (1/G₁ + 1/G₂)/2, a formula that takes the arriving electrons' directions to be randomised. 1 fΩ m² is 10⁻¹⁵ Ω m². Those sizes and methods are of the cell with 1.11 guests per nm². The clean boundary has the same cutoffs, in its own repeat.", "structure_found_by": "The clean boundary is flat, ordered and at 0 K. 7,752 trials on interatomic potentials, ranked by the learned potential PET-MAD, proposed its forms. r²SCAN relaxed the best in a periodic bicrystal, whose boundaries are about 13 Å apart, and this is the lowest that ended soundly, or the simplest that ties with it. It was then set between two perfect crystals at r²SCAN's lattice, which were held at the offset of that bicrystal's grains, and r²SCAN relaxed the 20 Å between them again, in a slab with about 7 Å or more of each. At 1.11 guests per nm², a learned potential proposed the guest's sites, r²SCAN relaxed 7 of them, and the lowest sound one was taken. Every cell was relaxed as a bicrystal with guests at one of its two boundaries, whose grains could part and slide, and then between perfect crystals as the clean one was. The guests are an ordered array, and not a random one. The dilute guest had no moment over 0.1 μB, so no cell has spin.", "tests": "On 15 ordered grain boundaries in 11 conductors, 25 Å of each crystal in the slab changed the resistance by at most 0.5%. Relaxing a region about 10 Å thicker around each of those boundaries changed its resistance by at most 2%. As a second code, SIESTA with TBtrans repeated 200 of our smaller ordered boundaries in PBEsol, on the same structures and by the same formula. Of those, 95 had a guest, and 183 were drawn at random. It gave no result on 2 more. Our DFT code's whole resistance differed from SIESTA's by a median 1.3%, and by at most 20%. In seven null tests, in which the guest was the host's own atom in a shaken supercell, the resistance came within 1.5% of the clean boundary's, and our margin for a real change is twice that. Without the refined run, what the guests add in the main method moved by a median 0.2% of the clean boundary's resistance, and by at most 3%, in 51 cells of 19 cases. A null test at copper's coherent twin was then 3.6% off, so without that run the margin is 7% at a boundary that reflects under a tenth.", "lab_check": "We found no usable measurement of what a known amount of an impurity adds to a boundary's resistance. On elemental metals' clean boundaries this method missed its lab check, as in earlier studies, since real polycrystals resisted up to several times as much.", "the_dilute_site": {"about": "In r²SCAN, PBEsol and RPBE, on r²SCAN's structures, scaled to each method's lattice, at a fixed length and at 0 K. A negative energy favours the boundary over the guest's lowest site in the bulk. In 20 tests, twice the area moved such an energy by about 0.04 eV on average (3 to 6% of the mean size), and by 0.2 eV at most. The lab check above isn't of these energies.", "sort": "in place of W", "distance_from_the_boundary's_plane_A": 1.06, "segregation_energy_eV": {"r²SCAN": -4.2, "PBEsol": -4.16, "RPBE": -3.95}}, "by_coverage": [{"guests_per_nm2": 1.11, "guests'_spacing_along_their_rows_and_between_those_A": [7.1, 12.7], "doubts": ["Some of these results are doubtful; see the notes after them."], "results": {"r²SCAN": {"specific_resistance_fOhm_m2": 1.35, "conductance_per_fOhm_m2": 0.3971, "perfect_crystal's_ballistic_conductance_per_fOhm_m2": 0.853, "percent_of_channels_reflected": 53.4, "program's_estimate_of_the_k_sum's_error_in_the_conductance_percent": 0.9}, "PBEsol": {"specific_resistance_fOhm_m2": 1.21, "conductance_per_fOhm_m2": 0.439, "perfect_crystal's_ballistic_conductance_per_fOhm_m2": 0.934, "percent_of_channels_reflected": 53.0, "program's_estimate_of_the_k_sum's_error_in_the_conductance_percent": 0.8}, "LAK": {"specific_resistance_fOhm_m2": 1.67, "conductance_per_fOhm_m2": 0.332, "perfect_crystal's_ballistic_conductance_per_fOhm_m2": 0.747, "percent_of_channels_reflected": 55.6, "program's_estimate_of_the_k_sum's_error_in_the_conductance_percent": 0.7}, "PBEsol+SOC": {"specific_resistance_fOhm_m2": 1.42, "conductance_per_fOhm_m2": 0.3732, "perfect_crystal's_ballistic_conductance_per_fOhm_m2": 0.792, "percent_of_channels_reflected": 52.9, "program's_estimate_of_the_k_sum's_error_in_the_conductance_percent": 0.9}}, "clean_boundary's_specific_resistance_fOhm_m2": {"r²SCAN": 1.41, "PBEsol": 1.33, "LAK": 1.59, "PBEsol+SOC": 1.59}, "added_resistance_fOhm_m2": {"r²SCAN": -0.07, "PBEsol": -0.12, "LAK": 0.08, "PBEsol+SOC": -0.17}, "added_as_percent_of_the_clean": {"r²SCAN": -5, "PBEsol": -9, "LAK": 5, "PBEsol+SOC": -11}, "agreement": "The methods disagree on the sign.", "in_r²SCAN": {"guest's_neighbours_within_1.25_times_its_shortest_bonds_A": {"W": [2.3, 2.3, 2.31, 2.32, 2.33, 2.34, 2.35, 2.37]}, "widening_over_the_clean_boundary_A": -0.08, "grains'_slide_from_the_start_A": 0.43, "largest_change_in_a_distance_under_3.5_A_from_the_start_A": 0.18, "guest's_Bader_charge_e": -1.19}, "notes_on_the_results": {"doubts": ["From its start at the searched site the grains slid by 0.4 Å, and neighbours' distances changed by up to 0.2 Å. So the boundary has changed its form, and the added resistance includes that.", "The methods differ by more than twofold on what the guest adds, so its size is unsettled.", "In r²SCAN and PBEsol and LAK and PBEsol+SOC this cell or the clean one lacks the second, refined self-consistent run, so their difference is less sure.", "In the transmission's longer slab r²SCAN leaves a force of 0.14 eV/Å on a relaxed atom."]}}], "the_boundary": {"about": "In r²SCAN, for the clean boundary in the periodic bicrystal. A bond joins atoms within 3.83 Å. An atom is disturbed if its neighbours lie, as a root mean square, over a tenth of the shortest bond from their places in either grain.", "lattice_constants_A": [3.169, 3.169, 3.169], "energy_J_m2": 2.856, "excess_volume_A3_per_A2": 0.3, "repeat's_area_A2": 89.8, "the_boundary's_plane_is": "no mirror or glide plane", "disturbed_atoms_per_nm2": 36.7, "net_bonds_missing_per_nm2": 4.5, "shortest_distances_A": {"bicrystal": {"W–W": 2.52}, "bulk": {"W–W": 2.74}}}, "structure_at_1.11_guests_per_nm2": {"guest's_place_among_the_atoms_between_counted_from_0": 49, "repeat_in_the_plane_A": [[12.676, 0.0, 0.0], [0.0, 7.0861, 0.0]], "lower_crystal": {"fills_the_heights_below_A": 3.426, "vectors_A": [[3.169, 0.0, 0.0], [0.0, 7.0861, 0.0], [-1.5845, 2.1258, 0.7086]], "atoms_A": [["W", 5.561, 0.0, 6.615]]}, "atoms_between_A": [["W", 11.899, 5.671, 3.779], ["W", 2.391, 5.671, 3.777], ["W", 5.561, 5.671, 3.775], ["W", 8.731, 5.671, 3.777], ["W", 10.316, 0.71, 4.489], ["W", 0.806, 0.711, 4.492], ["W", 3.976, 0.708, 4.488], ["W", 7.148, 0.71, 4.49], ["W", 8.732, 2.828, 5.199], ["W", 11.898, 2.828, 5.203], ["W", 2.393, 2.827, 5.199], ["W", 5.56, 2.827, 5.195], ["W", 7.149, 4.96, 5.892], ["W", 10.317, 4.966, 5.9], ["W", 0.806, 4.962, 5.896], ["W", 3.977, 4.964, 5.902], ["W", 5.567, 0.001, 6.616], ["W", 8.734, 0.004, 6.628], ["W", 2.386, 0.0, 6.622], ["W", 11.898, 0.003, 6.634], ["W", 7.148, 2.115, 7.329], ["W", 3.977, 2.107, 7.328], ["W", 10.319, 2.119, 7.326], ["W", 0.809, 2.118, 7.335], ["W", 5.567, 4.247, 7.984], ["W", 8.732, 4.249, 7.999], ["W", 2.388, 4.248, 7.992], ["W", 11.9, 4.252, 8.008], ["W", 7.153, 6.391, 8.729], ["W", 3.974, 6.396, 8.742], ["W", 0.798, 6.392, 8.746], ["W", 10.314, 6.395, 8.752], ["W", 5.572, 1.384, 9.497], ["W", 8.743, 1.406, 9.505], ["W", 2.391, 1.382, 9.505], ["W", 11.897, 1.406, 9.518], ["W", 3.988, 3.53, 10.051], ["W", 7.149, 3.555, 10.069], ["W", 10.315, 3.564, 10.07], ["W", 0.818, 3.564, 10.075], ["W", 5.552, 5.7, 10.789], ["W", 2.408, 5.692, 10.818], ["W", 8.692, 5.712, 10.85], ["W", 11.846, 5.718, 10.879], ["W", 7.117, 0.687, 11.729], ["W", 0.875, 0.681, 11.741], ["W", 10.332, 0.73, 11.787], ["W", 5.612, 2.974, 12.13], ["W", 8.754, 3.117, 12.129], ["B", 4.009, 4.63, 12.132], ["W", 2.418, 2.964, 12.13], ["W", 11.945, 3.128, 12.131], ["W", 4.014, 0.65, 12.559], ["W", 8.947, 5.712, 13.402], ["W", 12.035, 5.722, 13.429], ["W", 5.646, 5.666, 13.445], ["W", 2.442, 5.672, 13.483], ["W", 7.22, 3.484, 14.19], ["W", 10.396, 3.456, 14.195], ["W", 0.878, 3.473, 14.201], ["W", 4.043, 3.5, 14.209], ["W", 8.809, 1.304, 14.728], ["W", 5.647, 1.332, 14.751], ["W", 11.965, 1.301, 14.735], ["W", 2.451, 1.332, 14.766], ["W", 7.242, 6.335, 15.499], ["W", 4.061, 6.334, 15.527], ["W", 10.405, 6.315, 15.542], ["W", 0.887, 6.333, 15.559], ["W", 8.82, 4.184, 16.254], ["W", 5.647, 4.191, 16.262], ["W", 11.978, 4.179, 16.266], ["W", 2.468, 4.188, 16.273], ["W", 7.229, 2.05, 16.928], ["W", 4.059, 2.055, 16.934], ["W", 10.393, 2.042, 16.934], ["W", 0.885, 2.049, 16.943], ["W", 5.646, 7.023, 17.633], ["W", 8.809, 7.016, 17.633], ["W", 2.47, 7.023, 17.644], ["W", 11.973, 7.016, 17.642], ["W", 7.228, 4.899, 18.358], ["W", 4.06, 4.896, 18.369], ["W", 10.393, 4.89, 18.373], ["W", 0.888, 4.894, 18.376], ["W", 5.646, 2.763, 19.056], ["W", 8.812, 2.761, 19.052], ["W", 2.473, 2.762, 19.061], ["W", 11.978, 2.76, 19.059], ["W", 7.227, 0.641, 19.771], ["W", 4.061, 0.645, 19.77], ["W", 10.394, 0.641, 19.775], ["W", 0.89, 0.641, 19.78], ["W", 11.979, 5.602, 20.483], ["W", 8.811, 5.601, 20.48], ["W", 5.645, 5.604, 20.479], ["W", 2.474, 5.604, 20.482], ["W", 0.889, 3.474, 21.197], ["W", 10.395, 3.472, 21.196], ["W", 7.228, 3.475, 21.192], ["W", 4.059, 3.475, 21.195], ["W", 2.474, 1.352, 21.897], ["W", 11.979, 1.351, 21.897], ["W", 8.811, 1.352, 21.895], ["W", 5.643, 1.352, 21.896], ["W", 4.06, 6.314, 22.614], ["W", 0.89, 6.313, 22.617], ["W", 10.396, 6.313, 22.614], ["W", 7.228, 6.313, 22.615]], "upper_crystal": {"fills_the_heights_above_A": 22.962, "vectors_A": [[-3.169, 0.0, 0.0], [0.0, -7.0861, 0.0], [1.5845, -2.1258, 0.7086]], "atoms_A": [["W", 10.397, 0.644, 19.774]]}}, "run_times": ["r²SCAN relaxation between two leads, in our DFT code (189 atoms): 26 s on one H200.", "r²SCAN relaxation of a bicrystal and its third vector, in our DFT code, 2 runs (146 atoms): 124 to 613 s each on 32 vCPUs (Intel Xeon).", "r²SCAN relaxation between two leads, in our DFT code (189 atoms): 326 s on 32 vCPUs (AMD EPYC).", "r²SCAN transmission in our DFT code, 2 runs (277 atoms): 14,517 to 18,783 s each on 32 vCPUs (Intel Xeon).", "PBEsol transmission in our DFT code, 2 runs (277 atoms): 10,250 to 11,856 s each on 32 vCPUs (AMD EPYC, Intel Xeon).", "LAK transmission in our DFT code, in which at least one calculation stopped for want of memory (277 atoms): 547 s on 32 vCPUs (AMD EPYC).", "LAK transmission in our DFT code, 2 runs (277 atoms): 870 to 958 s each on one H100.", "PBEsol+SOC transmission in our DFT code, 2 runs (277 atoms): 3,503 to 4,661 s each on one H100."]}